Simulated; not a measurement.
{"formula": "MnZrS3", "space_group": "P2_1/m", "property": "effective masses", "method": {"name": "r²SCAN without spin–orbit coupling or phonons, as the bare bands' conductivity masses, averaged over each edge's carriers at 300 K", "program": "The DFT code and BoltzTraP2 26.3.1", "known_error": "We have no test on magnets, whose masses depend strongly on the functional."}, "notes": ["A carrier's mass is the harmonic mean over directions.", "The distance to the next band is the least at one k-point, among the states within 0.1 eV of the edge.", "The moments are held in their order, which a real crystal may have lost at 300 K. Another order, even of nearly the same energy, can halve or double a heavy mass.", "The remaining notes are on the crystal's structure and ground state.", "r²SCAN can choose the wrong magnetic order, or give one to a crystal that really has none."], "caution": "Some of these results are doubtful; see the notes after them.", "structure": {"cell": {"a": 7.196, "b": 3.608, "c": 7.27, "beta": 95.43}, "sites": [["Mn", "2e", 0.1321, 0.25, 0.1737], ["Zr", "2e", 0.6193, 0.25, 0.2649], ["S", "2e", 0.1161, 0.25, 0.8229], ["S", "2e", 0.32, 0.25, 0.4756], ["S", "2e", 0.6209, 0.25, 0.8861]], "relaxed_in": "r²SCAN", "starting_structure": "a calculated one from the Alexandria database"}, "values": {"electron_mass_mₑ": 0.87, "electron_masses_by_direction_mₑ": {"along b": 0.59, "at 19° from [101]": 0.77, "at 18° from [10−1]": 2.1}, "electron_density_of_states_mass_mₑ": 1.0, "effective_density_of_conduction_states_at_300_K_per_cm3": 2.6e+19, "distance_to_the_next_conduction_band_of_its_spin_eV": 0.27, "hole_mass_mₑ": 2.0, "hole_masses_by_direction_mₑ": {"at 4° from [10−1]": 1.9, "at 5° from [101]": 2.0, "along b": 2.1}, "hole_density_of_states_mass_mₑ": 1.8, "effective_density_of_valence_states_at_300_K_per_cm3": 6.1e+19, "distance_to_the_next_valence_band_of_its_spin_eV": 0.15}, "ground_state": {"method": "r²SCAN", "program": "dft", "energy_above_hull_meV_per_atom": 63, "magnetic_order": "antiferromagnetic"}, "notes_on_the_results": {"notes": ["The gap of these bands, 0.74 eV, is well under HSE06's, 1.34, so their edges may be other states than the real ones, or have other shapes.", "The magnetic cell is twice as large as the crystal's primitive cell. That folds the bands, so the next band can be the same one, brought from another wavevector.", "The remaining notes are on the crystal's structure and ground state.", "Without a U, the gap in r²SCAN of a compound with moments on an open d shell can be several times too narrow."]}, "run_times": {"this_property": ["r²SCAN single point with band energies, 6 runs (20 atoms, 96 k-points, spin-polarised): from 18 s (bands at 14 k-points) to 72 s (bands at 320 k-points) on 16 vCPUs (AMD EPYC), summing to 4.7 min.", "BoltzTraP2, band interpolation and Boltzmann transport (20 atoms, 14 bands, 562 irreducible k-points): 21 s on 4 vCPUs (AMD EPYC).", "Together these used 76 vCPU-minutes."]}}